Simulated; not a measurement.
{"formula": "ZnTi2(PO4)3", "space_group": "R-3c", "property": "relaxed structure and formation energy", "method": {"name": "r²SCAN+U (U = 1.4 eV on Ti)", "program": "dft", "known_error": "On oxides and halides with a U in our tests, it missed measured formation enthalpies by 0.03 eV per atom and volumes by 1% on average. Its competing phases and elements may have used any of our builds. Put on one zero, their energies agreed within 0.13 meV per atom in nine of ten, but about one magnetic run in fifty ended in another state."}, "notes": ["A learned potential took the relaxation's first steps, and DFT finished it. No distortion of lower symmetry was looked for, except any that an order of spins or orbitals brings, so the crystal may be unstable against one.", "The hull is built from a list of measured and predicted phases of these elements, in the same method. Most of those were relaxed by a learned potential and then loosely by DFT, which in a few left the potential's cell as it was.", "The energies of the metals with a U, and of O₂, F₂ and Cl₂, each have a shift that is fitted to measured formation enthalpies.", "A label such as O1 counts that element's sites, in the structure's order.", "Through its 6 O, Zn shares faces with 2 Ti, and corners with 6 P. Through its 6 O, Ti shares a face with 1 Zn, and corners with 6 P. Through its 4 O, P shares corners with 2 Zn and 4 Ti.", "The formation energy is relative to hcp Zn, Ti's fitted energy, black P (measured enthalpies usually start from red P or else from white P, which lies higher) and O₂'s fitted energy.", "Our list of phases has no other structure of this formula, so none was compared.", "The relaxed crystal is itself among the listed phases, one from the Materials Project.", "In our tests on six oxides and oxyhalides of Ti or V with one d electron, the gap in r²SCAN with a U was 0.1 to 0.7 eV too narrow in three, but about 0.8 too wide in the three whose measured gaps are only 0.1 to 0.2 eV.", "r²SCAN+U can choose the wrong magnetic order, or give one to a crystal that really has none.", "A U can give moments to a compound with one d electron that really has none, as it does the metal SrVO₃, and VO₂, whose ions really pair."], "caution": "Some of these results are doubtful; see the notes after them.", "values": {"formation_energy_eV_per_atom": -2.687, "energy_above_hull_meV_per_atom": 17, "band_gap_eV": 0.26, "gap_is_direct": true, "least_direct_gap_eV": 0.26, "density_g_per_cm3": 3.38, "volume_Å3_per_atom": 12.18, "magnetic_order": "ferromagnetic", "kind_of_order_is_decided_in_this_method": false, "net_moment_μB_per_formula_unit": 1.0, "dimensions_of_bonding": 3, "is_polar": false, "nearest_neighbours_Å": {"P–O": 1.52, "Ti–O": 1.91, "Zn–O": 2.16}, "neighbours": {"Zn": "6 O at 2.16 Å", "Ti": "6 O (3 at 1.91 and 3 at 2.06 Å) [TiO₆ octahedron, angles 78 to 98°]", "P": "4 O (2 at 1.52 and 2 at 1.55 Å)", "O1": "1 P at 1.52 Å and 1 Ti at 1.91 Å (P–O–Ti 154°)", "O2": "1 P at 1.55 Å, 1 Ti at 2.06 Å and 1 Zn at 2.16 Å"}, "shortest_distances_of_other_pairs_Å": {"Zn–Ti": 2.96}, "lowest_mixture_of_other_formulas": [{"formula": "TiPO4", "space_group": "Cmcm", "share_of_atoms": 0.333, "formation_energy_eV_per_atom": -2.883, "structure_is_from": "the Materials Project"}, {"formula": "Ti2O(PO4)2", "space_group": "C2/m", "share_of_atoms": 0.241, "formation_energy_eV_per_atom": -2.893, "structure_is_by_analogy": true}, {"formula": "Zn3(PO4)2", "space_group": "C2/c", "share_of_atoms": 0.241, "formation_energy_eV_per_atom": -2.224, "structure_is_from": "the Materials Project"}, {"formula": "TiP2O7", "space_group": "P2_1/c", "share_of_atoms": 0.185, "formation_energy_eV_per_atom": -2.761, "structure_is_by_analogy": true}], "energy_above_that_mixture_meV_per_atom": 17}, "structure": {"cell": {"a": 8.599, "c": 20.546}, "sites": [["Zn", "6b", 0, 0, 0], ["Ti", "12c", 0, 0, 0.144], ["P", "18e", 0.2959, 0, 0.25], ["O", "36f", 0.0079, 0.1982, 0.3107], ["O", "36f", 0.0167, 0.1826, 0.9246]], "relaxed_in": "r²SCAN+U (U = 1.4 eV on Ti)", "before_relaxation": {"source": "a calculated one from the Materials Project", "space_group": "R-3c", "cell": {"a": 8.677, "c": 20.851}, "sites": [["Zn", "6b", 0, 0, 0], ["Ti", "12c", 0, 0, 0.1451], ["P", "18e", 0.2955, 0, 0.25], ["O", "36f", 0.0042, 0.1954, 0.3103], ["O", "36f", 0.0185, 0.1833, 0.923]]}}, "notes_on_the_results": {"notes": ["The magnetic order is undecided, since the lowest states are too close to rank with confidence.", "The gap depends on the order: in r²SCAN+U and on the same k-points, another state, with opposed spins and no net moment, has a gap that is 0.05 eV wider.", "Occupations of the d shells' natural orbitals, out of 1 for each spin, with U = 1.4 eV on Ti: Ti, majority 0.58, 0.24 × 2, 0.14 × 2 and minority 0.23 × 2, 0.13 × 2, 0.09.", "The electrons with a U may settle in several states, and this is the lowest that a search found in this cell.", "The band gap is direct, at a point near k = (0, 0, 0.95). Both edges of the gap belong to the majority spin. Here k is in the reciprocal axes of the conventional cell."]}, "run_times": {"relaxation_and_ground_state": ["The learned potential PET-MAD, first guess at the structure, which DFT may not use (36 atoms): 11 s on 4 vCPUs (AMD EPYC).", "r²SCAN+U single point, 5 runs (36 atoms): from 18 s (50 k-points, light settings) to 40 s (3×3×3 k-mesh, spin-polarised) on 4 vCPUs (AMD EPYC), summing to 1.9 min.", "r²SCAN+U single point, 17 runs (spin-polarised): from 10 s (36 atoms, 50 k-points, light settings) to 78 s (72 atoms, 32 k-points, light settings) on 16 vCPUs (AMD EPYC), summing to 7.9 min.", "r²SCAN+U search for the lowest filling of the orbitals, 2 runs (36 atoms, 9 k-points, spin-polarised, light settings): 20 s to 2.5 min each on 4 vCPUs.", "r²SCAN+U relaxation (36 atoms, 50 k-points, spin-polarised, 6 steps): 30 s on 16 vCPUs (AMD EPYC).", "r²SCAN+U single point, 2 runs (36 atoms, 50 k-points, spin-polarised, light settings): 36 to 74 s each on 16 vCPUs (AMD EPYC).", "r²SCAN+U single point with band energies, 2 runs (36 atoms, 98 k-points, spin-polarised): 29 s (bands at 19 k-points) and 48 s (bands at 62 k-points) on 16 vCPUs (AMD EPYC).", "Together these used 3.4 vCPU-hours."]}}